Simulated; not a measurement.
{"formula": "Ti2ZnIn2", "space_group": "Cmmm", "property": "magnetic ground state among collinear orders", "method": {"name": "r²SCAN", "program": "dft", "known_error": "On metals with no moment on V to Ni or in an f shell in our tests, it told rightly whether a magnet has a net moment or is an antiferromagnet in 4 of 7, gave moments to 7 of 18 that have no magnetic order, and made weak magnets' moments several times too large. Its competing phases and elements may have used any of our builds. Put on one zero, their energies agreed within 0.13 meV per atom in nine of ten, but about one magnetic run in fifty ended in another state."}, "notes": ["The moments are spins alone, and a site's is that within a sphere whose radius is about 0.4 of its atom's shortest bond.", "r²SCAN can give a metal moments that are too large, or that the real one lacks, and can choose the wrong order."], "caution": "Some of these results are doubtful; see the notes after them.", "values": {"magnetic_order": "antiferromagnetic", "kind_of_order_is_decided_in_this_method": true, "net_moment_μB_per_formula_unit": 0.0, "site_moments_μB": {"Ti": [0.77, -0.77]}, "list_of_orders": [{"order": "the ground state's order (spins opposed in none of the Ti–Ti pairs at 2.95 Å, all at 3.04 Å, none at 3.52 Å and none at 7.13 Å)", "energy_meV_per_magnetic_atom": -6.0}, {"order": "spins opposed in none of the Ti–Ti pairs at 2.95 Å, all at 3.04 Å, none at 3.52 Å and all at 7.13 Å", "energy_meV_per_magnetic_atom": -4.4}, {"order": "spins opposed in none of the Ti–Ti pairs at 2.95 Å, none at 3.04 Å, all at 3.52 Å and all at 7.13 Å", "energy_meV_per_magnetic_atom": -1.7}, {"order": "spins opposed in none of the Ti–Ti pairs at 2.95 Å, none at 3.04 Å, all at 3.52 Å and none at 7.13 Å", "energy_meV_per_magnetic_atom": -0.9}, {"order": "parallel spins", "energy_meV_per_magnetic_atom": 0}, {"order": "spins opposed in all of the Ti–Ti pairs at 2.95 Å, none at 3.04 Å, none at 3.52 Å and half at 7.13 Å", "energy_meV_per_magnetic_atom": 10.3}]}, "structure": {"cell": {"a": 2.963, "b": 20.965, "c": 3.037}, "sites": [["Ti", "4i", 0, 0.0838, 0], ["Zn", "2c", 0.5, 0, 0.5], ["In", "4j", 0, 0.3148, 0.5]], "relaxed_in": "r²SCAN", "starting_structure": "a calculated one from the Alexandria database"}, "ground_state": {"method": "r²SCAN", "program": "dft", "energy_above_hull_meV_per_atom": 90}, "notes_on_the_results": {"notes": ["By their coarse meshes of k-points, the list's energies can be several meV off.", "Spins are parallel out to 2.96 Å, and opposed in all of the Ti–Ti pairs at 3.04 Å and in none at 3.52 Å. The spins form alternating (001) layers, 3.0 Å apart.", "This is the lowest state found from 13 collinear starts. The list's distances and energies, per Ti, are from rougher runs with fewer k-points, on the structure relaxed from parallel spins. With the two compared states relaxed and with the full k-points, this state lies 7.0 meV per Ti below parallel spins. The list leaves out further states, from +2.7 up."]}}